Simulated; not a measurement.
{"series": "Core levels after a step on β-Si₃N₄(0001) with 6.0 NH₂ and 6.0 NH per nm²: Si₂Cl₆ loses one Cl after another, the first as it arrives from the gas", "what_changes": "the number of ligands already lost", "about": "These values are gathered from the members' own records, and the series may have further members that aren't given here. A pair of members is compared in the methods that have both. The methods disagree on it if two put it in opposite orders, each by more than any stated margin, and it's otherwise too close to tell if one is within that margin. Signs are counted likewise. A percentage is null where the mean size is within the margin. Agreement between methods doesn't show that they're right.", "quantities": [{"quantity": "Si 2p3/2 binding energy from the clean face's vacuum level, in eV", "methods_and_checks": ["Plane-wave PAW DFT in VASP 6.6.1, as the difference of total energies with and without a core hole, corrected on a surface for the hole's periodic images. Each functional takes the same structure, which r²SCAN+rVV10 in our DFT code relaxed, mostly from a learned potential's proposal. Each element's binding energies are tied to one measured line, so the functionals' agreement on their size shows little, and it's their changes between members that test them. The runs have a frozen core, and on our test molecules r²SCAN's 2p shifts of Al, Si, P and S were on average 6 to 7% larger than all-electron PySCF's, by up to 0.6 eV, and some metals' were off by as large a share or more. A small shift whose initial- and final-state parts nearly cancel can be off by a larger one. A member with unlike atoms of an element gives the sort that its note names. Unless the quantity names an element, that atom can be of another element from one member to the next, as the one that binds comes first. Outside metals each face has its own zero, its vacuum level, so a change of binding energy between faces includes that of their potentials, and spectra wouldn't show it as it stands. Members can differ in their site and coverage, and their own records have the known errors."], "members": [{"member": "0", "note": "2p3/2 of Si in Cl5Si2, bonded to 2 Cl and Si, and to N of the surface; its own record has a doubt; its sort is unchecked against measurements", "r²SCAN": 106.61, "HSE06": 106.72, "PBEsol": 106.47}, {"member": "1", "note": "2p3/2 of Si in Cl4Si2, bonded to Cl and Si, and to 2 N of the surface; its own record has a doubt; its sort is unchecked against measurements", "r²SCAN": 104.98, "HSE06": 105.06, "PBEsol": 104.9}], "agreement": {"margin": 0.1, "all methods": {"on_each_member's_sign": {"agree": 2, "disagree": 0}, "on_each_pair's_order": {"agree": 1, "disagree": 0}}, "HSE06 against r²SCAN": {"on_each_member's_sign": {"agree": 2, "disagree": 0}, "on_each_pair's_order": {"agree": 1, "disagree": 0}, "mean_difference": 0.095, "mean_absolute_difference_as_percent_of_the_mean_size": 0.1, "mean_absolute_difference_in_changes_between_members_as_percent_of_their_mean_size": 1.8}, "PBEsol against r²SCAN": {"on_each_member's_sign": {"agree": 2, "disagree": 0}, "on_each_pair's_order": {"agree": 1, "disagree": 0}, "mean_difference": -0.11, "mean_absolute_difference_as_percent_of_the_mean_size": 0.1, "mean_absolute_difference_in_changes_between_members_as_percent_of_their_mean_size": 3.7}}}, {"quantity": "Cl 2p3/2 binding energy from the clean face's vacuum level, in eV", "methods_and_checks": ["Plane-wave PAW DFT in VASP 6.6.1, as the difference of total energies with and without a core hole, corrected on a surface for the hole's periodic images. Each functional takes the same structure, which r²SCAN+rVV10 in our DFT code relaxed, mostly from a learned potential's proposal. Each element's binding energies are tied to one measured line, so the functionals' agreement on their size shows little, and it's their changes between members that test them. The runs have a frozen core, and on our test molecules r²SCAN's 2p shifts of Al, Si, P and S were on average 6 to 7% larger than all-electron PySCF's, by up to 0.6 eV, and some metals' were off by as large a share or more. A small shift whose initial- and final-state parts nearly cancel can be off by a larger one. A member with unlike atoms of an element gives the sort that its note names. Unless the quantity names an element, that atom can be of another element from one member to the next, as the one that binds comes first. Outside metals each face has its own zero, its vacuum level, so a change of binding energy between faces includes that of their potentials, and spectra wouldn't show it as it stands. Members can differ in their site and coverage, and their own records have the known errors."], "members": [{"member": "0", "note": "2p3/2 of Cl in Cl5Si2, bonded to Si; its own record has a doubt; its sort is unchecked against measurements", "r²SCAN": 204.73, "HSE06": 204.73, "PBEsol": 204.67}, {"member": "1", "note": "2p3/2 of Cl in Cl4Si2, bonded to Si; the mean of 1 at 202.18 and 3 at 203.19 in r²SCAN; its own record has a doubt; its sort is unchecked against measurements", "r²SCAN": 202.93, "HSE06": 202.92, "PBEsol": 202.93}], "agreement": {"margin": 0.1, "all methods": {"on_each_member's_sign": {"agree": 2, "disagree": 0}, "on_each_pair's_order": {"agree": 1, "disagree": 0}}, "HSE06 against r²SCAN": {"on_each_member's_sign": {"agree": 2, "disagree": 0}, "on_each_pair's_order": {"agree": 1, "disagree": 0}, "mean_difference": -0.005, "mean_absolute_difference_as_percent_of_the_mean_size": 0.0, "mean_absolute_difference_in_changes_between_members_as_percent_of_their_mean_size": 0.6}, "PBEsol against r²SCAN": {"on_each_member's_sign": {"agree": 2, "disagree": 0}, "on_each_pair's_order": {"agree": 1, "disagree": 0}, "mean_difference": -0.03, "mean_absolute_difference_as_percent_of_the_mean_size": 0.0, "mean_absolute_difference_in_changes_between_members_as_percent_of_their_mean_size": 3.3}}}, {"quantity": "shift from the substrate's own line, of a surface atom that the species has changed, in eV", "methods_and_checks": ["Plane-wave PAW DFT in VASP 6.6.1, as the difference of total energies with and without a core hole, corrected on a surface for the hole's periodic images. Each functional takes the same structure, which r²SCAN+rVV10 in our DFT code relaxed, mostly from a learned potential's proposal. Each element's binding energies are tied to one measured line, so the functionals' agreement on their size shows little, and it's their changes between members that test them. The runs have a frozen core, and on our test molecules r²SCAN's 2p shifts of Al, Si, P and S were on average 6 to 7% larger than all-electron PySCF's, by up to 0.6 eV, and some metals' were off by as large a share or more. A small shift whose initial- and final-state parts nearly cancel can be off by a larger one. A member with unlike atoms of an element gives the sort that its note names. Unless the quantity names an element, that atom can be of another element from one member to the next, as the one that binds comes first. Outside metals each face has its own zero, its vacuum level, so a change of binding energy between faces includes that of their potentials, and spectra wouldn't show it as it stands. Members can differ in their site and coverage, and their own records have the known errors."], "members": [{"member": "0", "note": "1s of surface N bonded to H and Si, and to Si of the species; its own record has a doubt; its sort is unchecked against measurements", "r²SCAN": 1.32, "HSE06": 1.33, "PBEsol": 1.25}, {"member": "1", "note": "1s of surface N bonded to H and Si, and to Si of the species; its own record has a doubt; its sort is unchecked against measurements", "r²SCAN": 1.05, "HSE06": 1.03, "PBEsol": 0.98}], "agreement": {"margin": 0.1, "all methods": {"on_each_member's_sign": {"agree": 2, "disagree": 0}, "on_each_pair's_order": {"agree": 1, "disagree": 0}}, "HSE06 against r²SCAN": {"on_each_member's_sign": {"agree": 2, "disagree": 0}, "on_each_pair's_order": {"agree": 1, "disagree": 0}, "mean_difference": -0.005, "mean_absolute_difference_as_percent_of_the_mean_size": 1.3, "mean_absolute_difference_in_changes_between_members_as_percent_of_their_mean_size": 11.1}, "PBEsol against r²SCAN": {"on_each_member's_sign": {"agree": 2, "disagree": 0}, "on_each_pair's_order": {"agree": 1, "disagree": 0}, "mean_difference": -0.07, "mean_absolute_difference_as_percent_of_the_mean_size": 5.9, "mean_absolute_difference_in_changes_between_members_as_percent_of_their_mean_size": 0.0}}}]}